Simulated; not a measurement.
{"film": "Ir", "face": "Ir(111)", "precursor": "IrCp(CO)2", "co_reactants": ["O3"], "abbreviations": {"CpH": "cyclopentadiene, C5H6", "Cp": "cyclopentadienyl, C5H5"}, "about": "A calculated cycle of thermal atomic layer deposition (ALD), in growth on one face of the film itself, so it says nothing of nucleation on another material. Its values are calculated, and use a measurement only where they say so. The precursor and the process may never have been tried, and volatility wasn't calculated. * marks an adsorbed species, (g) a gas and (s) a solid. Formulas show which atoms are joined, and no multiple bonds.", "caveat": "In rev-vdW-DF2's tests of this slab with Cl, CO and an adatom, a finer k-mesh than the energies' moved an energy of adsorption by up to 0.02 eV (1.0%), a wider cell (where the site was the same) by 0.05 eV (2.3%), and more held layers by 0.06 eV (2.9%), where the percentages are of those energies' mean size.", "series": ["Thermal ALD on Ir(111) with O3, in which the metal's precursor changes", "Thermal ALD on Ir(111) from IrCp(CO)2, in which the co-reactant changes", "Thermal ALD from IrCp(CO)2 and O3, in which the film or its face changes"], "conditions": "IrCp(CO)2 at 10 Pa for 2 s, then O3 at 100 Pa for 10 s, each followed by 5 s in vacuum.", "method": {"slab": "The slab was cut from the crystal at rev-vdW-DF2's lattice (a = 3.859 Å), and is 11.1 Å thick, with its lowest 67% of atoms held.", "dft": "Plane-wave PAW DFT in our DFT code. Each adsorbed fragment and each step was calculated alone on a slab about 11 to 14 Å wide. Learned potentials proposed poses and paths, and rev-vdW-DF2 gave the structures and the adsorbates' harmonic vibrations. r²SCAN+rVV10, optB88-vdW and RPBE are single points on those. optB88-vdW is close kin to rev-vdW-DF2, so their agreement shows little. RPBE has no dispersion, and can leave a molecule unbound on those structures, which acts as a false barrier to its landing, so its kinetics means little for bulky precursors.", "network": "The steps were listed by rule: the loss of each ligand, the scissions of small fragments, chosen transfers of H and of ligands, and the ways to volatile products. A step outside that list may be faster. A metal complex or silane that any of our cycles doses is taken only in the pose in which it lands, even where a step makes it on the face. Some have a form that is lower by 0.2 to about 2 eV, so such a step can be far too slow. A larger ligand breaks down only by the one or two routes that a rough search with the learned potential PET-MAD found easiest, and takes H in one order. That choice matters: for one Ru precursor, adding other cycles' carbon fragments cut the growth 7 to 600 times, and the precursor's own deposition thousands of times.", "rates": "Harmonic transition-state theory, on the adsorbates' own modes less a saddle's lowest, with those under 50 cm⁻¹ raised to that, and ideal gases with their full entropy. There's no tunnelling, and equivalent paths count once. Diffusion and a molecule's landing in its adsorbed state are assumed to have no barrier. An atom joins or leaves a solid, with no barrier, as a bare adatom. On a flat face a lone one usually lies well above the solid, so the last ligand may leave more easily at a real step or island. A metal atom can also do so with one of the face's O, as at a kink, and in a further run with one halogen. Either can give etching, which may or may not be real. Where DFT's layers of a compound film's own elements, or of Al or Zn, gather into islands, atoms also pass straight between those and the solids, which can speed etching as well as growth, though a step's values are a lone adatom's. Other atoms first have to leave theirs.", "simulation": "Our own mean-field rate equations, with 15 sites a nm² and nothing fitted to measurements, ran from the clean face for up to 100 cycles. Residues can go on building up for thousands, so even a growth that isn't marked as still changing may later fall, or stop. By-products never return, one with a metal, Si or B but no C or H leaves no faster than its vapour pressure in that functional allows (where it isn't also a reactant, and the calculated solids and 100 Pa of O2 can make it up; RPBE's is often many powers of ten above the others', and can give false etching), and the face keeps its structure. In a cycle, residues stay on top and block the face, and a solid that their chemical potentials favour is only noted. The precursor was also run by itself, on the steps that all its cycles on this face share, and once more with its metal's carbides, nitrides, oxides and phosphides free to grow and one atomic layer of the film within reach. Any carbon of its own can also become graphite, with no barrier, in a third such run, and in no other. In those three its own O, and its N except on a nitride, are crowded as its other fragments are. No other solid has a surface of its own, so the model can miss the growth of an oxide that ends a real window. The cycles ended sooner only where they repeated exactly, or were very slow to integrate. Any others are marked as still changing if their deposit varied by over 5% plus 0.005 atoms a nm² in the last 30, unless they swing. A swing's mean can depend on the time steps. Bare foreign adatoms that are under 1e-20 a site name no solid, unless the face also holds islands of them, or bare carbon chains.", "crowding": "A fragment's binding weakens as in DFT's layers of it, or of one with the same two or more atoms other than H, and steeply beyond the densest, which a small cell can make too sharp for a large ligand. Any other, and NH3, is raised by the layer's spreading pressure times its van der Waals footprint, and if it's volatile by at most its binding. Any attraction in DFT's layers is left out, unless single atoms gather into islands. A gas with a calculated vapour pressure counts as volatile above 1e-4 Pa, a sharp switch that can itself start or stop the growth. Only this cycle's own layers lend their curves, so another cycle on this face may crowd the same fragment differently. A molecule that may lie on top of the layer takes almost no room, so one that evaporates slowly can pile up past a layer. A metal complex's saddle is raised as its reactants are, and any other by the mean of its two sides. There are no hydrogen bonds between unlike species, so NH3 and H2O are hindered too much. In 5678 of our rev-vdW-DF2 calculations of a fragment or a saddle in a layer of another, made after this rule was chosen, the mean rise was 0.52 eV, and 0.80 eV by this rule, whose mean error was 0.50 eV (77% of the rises' mean size). 40% of those layers were of O, CO, Cl or F, and 75% on pure metals. A full layer can jam, since a step's products need their whole size in it, which can give a false lack of growth. Growth can be very sensitive to those sizes: making one residue 7% smaller cut one cycle's a hundredfold, and giving fragments that differ only in H their own sizes, in place of one, moved some onsets by over 200 K, in several functionals alike. The model also assumes that H crowds only H, that bare metal atoms crowd only each other, that a co-reactant's own O, N, halogen, Si, B, Al or Zn species crowd only each other (but for O beside a halide or oxide precursor), and that all the rest crowd each other. In DFT's layers those groups do crowd each other. The assumption stands in for a real layer's defects and for reactions on top of it, so the groups' amounts can add up to more than a real face holds. One further run has a single group. Where a layer was calculated in two cells, and its lone fragment binds more strongly in the wider one than in the narrower, that gain is left out, as is any smaller repulsion."}, "checks_against_measurements": ["This model missed our pass mark against published processes (70% of each outcome right, and temperatures within 50 K, better than guessing their median and 75% in order). So did an earlier version, whose cases guided its changes. It ran at its own doses, on flat faces, and is fitted to no case, but wasn't built blind to any. Growth counted, self-limited or not, at any temperature that the paper tried, unless one foreign solid stayed favoured. The figures are rev-vdW-DF2's. Its new cases are too few for a pass. Of 6 processes that grew the metal, it grew it in 3, but all of those are just old cases with one more dose. In 6 that grew an oxide or a nitride, it grew no metal, but nothing else either. For 7 precursors, its temperatures of decomposition were a mean 219 K from the published ones (42% of the absolute temperature; +162 K with its sign), or 120 K (23%; +40 K) if their carbon can become graphite, against 85 K for guessing their median. Many of the published ones are only upper bounds, and one is disputed. On the old cases, which are no test of the changes, it grew the metal in 19 of the 24 that did (RPBE in 4, and rev-vdW-DF2 in 2 if every adsorbate crowds every other), and wrongly in 3 of the 11 that didn't. It was off by 78 K (16%; +58 K) in 18 lowest reported temperatures of growth, against 47 K for guessing, and by 267 K (50%; +255 K) in 8 of decomposition, or 126 K (24%; +37 K) with graphite, against 86 K. Temperatures outside 50 to 650 °C count as those ends, and without graphite 9 of the 15 precursors didn't decompose below 650 °C. Most of the processes that grew the metal burn the ligands of Ru, Rh or Ir, and none confirms the model's growth from a chloride, or of a silicide or an aluminide.", "Against the tabulated enthalpies of 26 whole reactions of 12 precursors (halides, carbonyls and RuO₄), for each molecule of precursor, the mean absolute error was 1.57 eV (47% of the mean size) in rev-vdW-DF2, 1.59 (47%) in r²SCAN+rVV10, 1.94 (57%) in optB88-vdW and 1.76 (52%) in RPBE. Every one was too far uphill in every method, so the methods' spread doesn't show this error. VASP repeated three of them in all but RPBE, and was a further 0.05 to 0.36 eV uphill (2% to 13% of the error). In rev-vdW-DF2, 93 differences between them of over 0.3 eV (5.1 on average) were 15% off, and 95% had the right sign. So rev-vdW-DF2 missed our pass mark (0.5 eV and 15%). For 3 that burn two precursors' ligands, the mean absolute error was 5.53 eV (8.9% of the mean size) in rev-vdW-DF2, 4.46 (7.1%) in r²SCAN+rVV10, 5.67 (9.1%) in optB88-vdW and 4.88 (7.8%) in RPBE. So rev-vdW-DF2 missed our pass mark (the same).", "Against 15 barriers of small molecules on Ru, Rh, Ir and NiAl, derived from measurements (three are those of functionals that match molecular beams, one of them RPBE), the mean absolute error was 0.41 eV (46% of the mean size) in rev-vdW-DF2, 0.50 (55%) in r²SCAN+rVV10, 0.35 (39%) in optB88-vdW and 0.16 (18%) in RPBE. On average rev-vdW-DF2 put the 7 from the gas 0.56 eV (77%) too low, the 5 splittings on the surface 0.29 eV (31%) too low and the 3 recombinations 0.28 eV (22%) too high. In rev-vdW-DF2, 29 differences between them of over 0.2 eV (0.87 on average) were 58% off, and 86% had the right sign. So rev-vdW-DF2 missed our pass mark (0.2 eV and 25%, with differences under 50% off and 85% right in sign). RPBE met it. Trends between faces are barely tested. No measured case had a halogen, a precursor or a large ligand, or was on Mo or a silicide.", "Against 9 binding energies of H, O and small molecules on Ru, Rh and Ir, derived from measurements, the mean absolute error was 0.33 eV (29% of the mean size) in rev-vdW-DF2, 0.49 (43%) in r²SCAN+rVV10, 0.33 (29%) in optB88-vdW and 0.29 (25%) in RPBE. In rev-vdW-DF2, all of them were too strong. RPBE's error is mostly that of NH₃ and two alkanes, which it binds too weakly or not at all. In rev-vdW-DF2, 7 differences between them of over 0.2 eV (0.61 on average) were 25% off, and 100% had the right sign. So rev-vdW-DF2 missed our pass mark (0.2 eV and 25%, with differences under 50% off and 85% right in sign). Trends between faces are barely tested. No measured case had a halogen, a precursor or a large ligand, or was on Mo or a compound."], "this_network": {"fragments": 84, "steps": {"with a saddle": 146, "with no saddle on their lowest proposed path": 1, "with an estimated top": 2, "left out for want of a value": 1}, "layers": 12, "left_out": ["CH3CH* + O* → CH3C* + OH*"]}, "how_steps_are_given": "Each functional's list is the reaction energy and the barrier (electronic, in eV), and log10 of the rate constant per second at 200, 300 and 400 °C. All are for the bare face, and count from reactants that lie apart, so crowding changes them. A rate is the constant times each reactant's coverage, and a landing's is for one site at its dose's pressure. The bonds and the prefactor are rev-vdW-DF2's, and the prefactor goes with the electronic barrier at 300 °C. The lists of fastest steps rank only scissions, chosen transfers and desorption, and not additions or most other reverse steps, which may be faster.", "cycle": {"simulation": "rev-vdW-DF2's at 350 °C", "outcome": "self-limited growth", "its last cycle's balance for each Ir atom, to two figures, without traces but with side reactions, which an endless supply of gas can make huge": "1.1 IrCp(CO)2(g) + 890000 O3(g) → Ir(s) + 0.057 IrO3(g) + 0.11 CpH(g) + 5.3 CO2(g) + 0.088 C2H2(g) + 1.4 CO(g) + 0.92 H2(g) + 1.3e+06 O2(g) + 1.3 H2O(g)", "route": "One closed route along that cycle's net flows, for one unit of Ir. Others run beside it, so its net reaction needn't be the balance.", "net": {"reaction": "IrCp(CO)2(g) + 23/2 O3(g) → Ir(s) + 5 CO2(g) + 2 CO(g) + H2(g) + 23/2 O2(g) + 3/2 H2O(g)", "electronic energy, and free energy at 200, 300 and 400 °C with each gas at 1 bar, in eV": {"rev-vdW-DF2": [-37.9, -43.64, -44.83, -46.0], "r²SCAN+rVV10": [-43.18, -48.92, -50.11, -51.28], "optB88-vdW": [-38.61, -44.36, -45.55, -46.71], "RPBE": [-39.34, -45.08, -46.27, -47.44]}, "agreement": "The functionals agree on the sign at 300 °C, where they differ by up to 5.28 eV, or 11% of its mean size.", "by_other_methods": {"about": "Enthalpy at 298 K, partly from measurement. The gases and the solid's free atoms are in each method, in Gaussians, with rev-vdW-DF2's vibrations. The atoms condense by their elements' measured enthalpies of sublimation (CRC Handbook, 2000), and a compound forms from its elements in rev-vdW-DF2. It has no spin–orbit coupling, whose lowering of a heavy atom would put deposition further downhill. No rate or simulation uses it. Against the tabulated enthalpies of 12 reductions of gaseous halides and oxides by H₂, the mean absolute error was 0.46 eV (20% of the mean size) in ωB97M-V, 0.55 (23%) in ωB97M(2) and 0.35 (15%) in CCSD(T). So ωB97M-V missed our pass mark (0.5 eV and 15%). On the 26 reactions by which the slabs' methods were checked, the mean absolute error was 0.72 eV (21% of the mean size) in ωB97M-V, 0.85 (25%) in ωB97M(2) and 0.32 (9.4%) in CCSD(T). On the 3 that burn ligands, the mean absolute error was 1.68 eV (2.7% of the mean size) in ωB97M-V, 1.68 (2.7%) in ωB97M(2) and 0.32 (2.1%) in CCSD(T) (on the 1 that gave a value). No scored case had Rh or Ir.", "enthalpy_at_25_°C_eV": {"CCSD(T)": -42.39, "ωB97M-V": -46.01, "ωB97M(2)": -44.88}}}, "doses": [{"dose": "IrCp(CO)2", "sum": "IrCp(CO)2(g) → Ir(s) + CCHCHCHC* + 2 CO(g) + H2(g)", "steps": [{"step": "IrCp(CO)2(g) → IrCp(CO)2*", "rev-vdW-DF2": [-3.55, 0.0, 3.7, 3.6, 3.6], "r²SCAN+rVV10": [-4.08, 0.0, 3.7, 3.6, 3.6], "optB88-vdW": [-3.45, 0.0, 3.7, 3.6, 3.6], "RPBE": [-1.36, 0.0, 3.7, 3.6, 3.6]}, {"step": "IrCp(CO)2* → IrCp(CO)* + CO*", "rev-vdW-DF2": [-0.35, 0.32, 9.5, 10.2, 10.7], "r²SCAN+rVV10": [-0.42, 0.3, 9.7, 10.4, 10.9], "optB88-vdW": [-0.41, 0.27, 10.1, 10.7, 11.1], "RPBE": [-0.88, 0.0, 13.0, 13.1, 13.1], "bonds_at_the_saddle": "Ir–C 2.41 Å", "log10_prefactor": 13.0}, {"step": "IrCp(CO)* → Ir(Cp)* + CO*", "rev-vdW-DF2": [-0.37, 0.06, 12.0, 12.1, 12.2], "r²SCAN+rVV10": [-0.42, 0.03, 12.3, 12.3, 12.4], "optB88-vdW": [-0.39, 0.05, 12.1, 12.2, 12.3], "RPBE": [-0.55, 0.04, 12.2, 12.3, 12.3], "bonds_at_the_saddle": "Ir–C 2.47 Å", "log10_prefactor": 12.6}, {"step": "Ir(Cp)* → Ir* + (Cp)*", "note": "Its top is the highest of several saddles.", "rev-vdW-DF2": [0.58, 1.16, -0.8, 1.2, 2.6], "r²SCAN+rVV10": [0.58, 1.19, -1.2, 0.9, 2.3], "optB88-vdW": [0.65, 1.24, -1.7, 0.4, 1.9], "RPBE": [1.27, 1.9, -8.7, -5.4, -3.0], "bonds_at_the_saddle": "Ir–C 2.44 Å", "log10_prefactor": 11.4}, {"step": "(Cp)* → cyclo[CCHCHCHCH]* + H*", "rev-vdW-DF2": [0.6, 1.15, 2.8, 4.7, 6.0], "r²SCAN+rVV10": [0.56, 1.15, 2.8, 4.7, 6.0], "optB88-vdW": [0.66, 1.21, 2.1, 4.1, 5.6], "RPBE": [0.68, 1.21, 2.2, 4.2, 5.6], "bonds_at_the_saddle": "C–H 1.57 Å", "log10_prefactor": 14.8}, {"step": "cyclo[CCHCHCHCH]* → CHCHCHCHC*", "rev-vdW-DF2": [-0.77, 0.88, 4.1, 5.6, 6.8], "r²SCAN+rVV10": [-0.87, 0.86, 4.3, 5.9, 7.0], "optB88-vdW": [-0.73, 0.92, 3.6, 5.3, 6.5], "RPBE": [-0.75, 0.9, 3.9, 5.5, 6.7], "bonds_at_the_saddle": "C–C 2.00 Å", "log10_prefactor": 13.4}, {"step": "CHCHCHCHC* → CCHCHCHC* + H*", "rev-vdW-DF2": [-0.17, 0.52, 9.1, 9.9, 10.5], "r²SCAN+rVV10": [-0.21, 0.49, 9.4, 10.2, 10.7], "optB88-vdW": [-0.2, 0.55, 8.8, 9.7, 10.3], "RPBE": [-0.25, 0.49, 9.4, 10.1, 10.7], "bonds_at_the_saddle": "C–H 1.32 Å", "log10_prefactor": 14.4}, {"step": "CO* → CO(g)", "times": "2", "rev-vdW-DF2": [2.18, 2.18, -6.5, -2.7, 0.0], "r²SCAN+rVV10": [2.43, 2.43, -9.2, -4.8, -1.8], "optB88-vdW": [2.13, 2.13, -6.0, -2.3, 0.4], "RPBE": [1.8, 1.8, -2.5, 0.7, 2.9], "log10_prefactor": 16.5}, {"step": "2 H* → H2*", "rev-vdW-DF2": [0.96, 1.01, 4.0, 6.0, 7.3], "r²SCAN+rVV10": [1.18, 1.19, 2.2, 4.4, 6.0], "optB88-vdW": [0.88, 0.95, 4.7, 6.5, 7.8], "RPBE": [0.77, 0.93, 4.9, 6.7, 7.9], "bonds_at_the_saddle": "H–H 0.76 Å", "log10_prefactor": 14.9}, {"step": "H2* → H2(g)", "rev-vdW-DF2": [0.05, 0.05, 11.1, 11.0, 11.0], "r²SCAN+rVV10": [0.06, 0.06, 11.0, 10.9, 10.9], "optB88-vdW": [0.06, 0.06, 11.0, 10.9, 10.9], "RPBE": [-0.02, 0.0, 11.8, 11.6, 11.5], "log10_prefactor": 11.4}, {"step": "Ir* → Ir(s)", "reaction_energy_eV": {"rev-vdW-DF2": -1.83, "r²SCAN+rVV10": -1.93, "optB88-vdW": -1.73, "RPBE": -1.72}}]}, {"dose": "O3", "sum": "CCHCHCHC* + 23/2 O3(g) → 5 CO2(g) + 23/2 O2(g) + 3/2 H2O(g)", "steps": [{"step": "O3(g) → O3*", "times": "23/2", "rev-vdW-DF2": [-2.67, 0.0, 5.1, 5.0, 5.0], "r²SCAN+rVV10": [-3.07, 0.0, 5.1, 5.0, 5.0], "optB88-vdW": [-2.73, 0.0, 5.1, 5.0, 5.0], "RPBE": [-1.75, 0.0, 5.1, 5.0, 5.0]}, {"step": "O3* → O2* + O*, with no saddle by assumption", "times": "23/2", "note": "Many starts of O3* fell apart as they relaxed on the learned potential PET-MAD, so the simulation lets it split and rejoin with no saddle, beside any path that has one. DFT didn't test that.", "reaction_energy_eV": {"rev-vdW-DF2": -2.21, "r²SCAN+rVV10": -2.34, "optB88-vdW": -2.23, "RPBE": -2.12}}, {"step": "O2* → O2(g)", "times": "23/2", "rev-vdW-DF2": [1.59, 1.59, 0.3, 3.2, 5.1], "r²SCAN+rVV10": [1.55, 1.55, 0.8, 3.6, 5.5], "optB88-vdW": [1.61, 1.61, 0.2, 3.0, 5.0], "RPBE": [0.87, 0.87, 8.0, 9.5, 10.5], "log10_prefactor": 17.2}, {"step": "CCHCHCHC* + O* → CCHCH(O)CHC*", "rev-vdW-DF2": [0.71, 1.25, -1.2, 1.1, 2.8], "r²SCAN+rVV10": [0.72, 1.4, -2.8, -0.2, 1.6], "optB88-vdW": [0.77, 1.26, -1.2, 1.1, 2.7], "RPBE": [0.76, 1.26, -1.3, 1.0, 2.7], "bonds_at_the_saddle": "C–O 2.01 Å", "log10_prefactor": 12.1}, {"step": "CCHCH(O)CHC* → CCHCHO* + CHC*", "rev-vdW-DF2": [0.11, 0.87, 5.2, 6.7, 7.8], "r²SCAN+rVV10": [0.01, 0.9, 4.9, 6.5, 7.6], "optB88-vdW": [0.09, 0.84, 5.5, 7.0, 8.0], "RPBE": [-0.01, 0.87, 5.2, 6.8, 7.9], "bonds_at_the_saddle": "C–C 2.26 Å", "log10_prefactor": 14.4}, {"step": "CCHCHO* → CCHCO* + H*", "rev-vdW-DF2": [-0.08, 0.65, 7.9, 8.9, 9.6], "r²SCAN+rVV10": [-0.07, 0.68, 7.5, 8.5, 9.3], "optB88-vdW": [-0.04, 0.71, 7.1, 8.3, 9.1], "RPBE": [-0.16, 0.56, 8.8, 9.6, 10.2], "bonds_at_the_saddle": "C–H 1.46 Å", "log10_prefactor": 14.5}, {"step": "CCHCO* → CHC* + CO*", "rev-vdW-DF2": [-0.43, 0.69, 6.9, 8.1, 8.9], "r²SCAN+rVV10": [-0.61, 0.68, 7.0, 8.2, 9.0], "optB88-vdW": [-0.43, 0.67, 7.1, 8.3, 9.1], "RPBE": [-0.52, 0.69, 6.9, 8.2, 9.0], "bonds_at_the_saddle": "C–C 2.06 Å", "log10_prefactor": 14.2}, {"step": "CHC* + O* → CHCO*", "times": "2", "rev-vdW-DF2": [-0.66, 1.32, -1.1, 1.3, 3.0], "r²SCAN+rVV10": [-0.48, 1.48, -2.9, -0.1, 1.8], "optB88-vdW": [-0.74, 1.29, -0.9, 1.5, 3.2], "RPBE": [-0.95, 1.3, -1.0, 1.5, 3.1], "bonds_at_the_saddle": "C–O 2.00 Å", "log10_prefactor": 12.9}, {"step": "CHCO* → CO* + CH*", "times": "2", "rev-vdW-DF2": [-1.31, 0.41, 9.4, 10.1, 10.6], "r²SCAN+rVV10": [-1.49, 0.37, 9.9, 10.5, 10.9], "optB88-vdW": [-1.3, 0.44, 9.2, 9.9, 10.4], "RPBE": [-1.37, 0.39, 9.6, 10.3, 10.8], "bonds_at_the_saddle": "C–C 1.66 Å", "log10_prefactor": 13.7}, {"step": "CH* + O* → HCO*", "times": "2", "rev-vdW-DF2": [0.29, 1.7, -4.9, -1.7, 0.5], "r²SCAN+rVV10": [0.35, 1.84, -6.3, -2.9, -0.5], "optB88-vdW": [0.21, 1.69, -4.7, -1.6, 0.6], "RPBE": [0.12, 1.67, -4.5, -1.4, 0.8], "bonds_at_the_saddle": "C–O 1.88 Å", "log10_prefactor": 13.2}, {"step": "HCO* → CO* + H*", "times": "2", "rev-vdW-DF2": [-1.07, 0.51, 8.8, 9.6, 10.2], "r²SCAN+rVV10": [-1.16, 0.61, 7.7, 8.8, 9.5], "optB88-vdW": [-1.07, 0.5, 8.9, 9.7, 10.3], "RPBE": [-1.24, 0.36, 10.4, 10.9, 11.3], "bonds_at_the_saddle": "C–H 1.18 Å", "log10_prefactor": 14.1}, {"step": "CO* + O* → CO2*", "times": "5", "rev-vdW-DF2": [0.8, 1.28, -0.9, 1.5, 3.2], "r²SCAN+rVV10": [0.99, 1.42, -2.3, 0.4, 2.2], "optB88-vdW": [0.75, 1.3, -1.0, 1.4, 3.0], "RPBE": [0.36, 1.35, -1.5, 1.0, 2.7], "bonds_at_the_saddle": "O–C 1.76 Å", "log10_prefactor": 12.8}, {"step": "CO2* → CO2(g)", "times": "5", "rev-vdW-DF2": [0.17, 0.17, 12.3, 12.5, 12.6], "r²SCAN+rVV10": [0.26, 0.26, 11.4, 11.7, 11.9], "optB88-vdW": [0.22, 0.22, 11.8, 12.0, 12.2], "RPBE": [-0.1, 0.0, 13.0, 13.1, 13.1], "log10_prefactor": 14.0}, {"step": "H* + O* → OH*", "times": "3", "rev-vdW-DF2": [0.26, 1.18, 1.0, 3.1, 4.6], "r²SCAN+rVV10": [0.29, 1.33, -0.6, 1.8, 3.5], "optB88-vdW": [0.25, 1.21, 0.7, 2.9, 4.4], "RPBE": [0.2, 1.17, 1.1, 3.2, 4.7], "bonds_at_the_saddle": "O–H 1.43 Å", "log10_prefactor": 13.5}, {"step": "2 OH* → H2O* + O*", "times": "3/2", "rev-vdW-DF2": [-0.49, 0.0, 13.0, 13.1, 13.1], "r²SCAN+rVV10": [-0.47, 0.0, 13.0, 13.1, 13.1], "optB88-vdW": [-0.48, 0.0, 13.0, 13.1, 13.1], "RPBE": [-0.58, 0.0, 13.0, 13.1, 13.1], "bonds_at_the_saddle": "O–H 1.23 Å, H–O 1.20 Å", "log10_prefactor": 13.1}, {"step": "H2O* → H2O(g)", "times": "3/2", "rev-vdW-DF2": [0.53, 0.53, 10.0, 10.8, 11.3], "r²SCAN+rVV10": [0.7, 0.7, 8.2, 9.3, 10.1], "optB88-vdW": [0.52, 0.52, 10.1, 10.9, 11.4], "RPBE": [0.08, 0.08, 13.0, 13.1, 13.1], "log10_prefactor": 15.5}]}]}, "competing_reactions": {"fastest_steps_of_each_reactant_and_ligand": {"IrCp(CO)2*": [{"step": "IrCp(CO)2* → IrCp(CO)* + CO*", "values": "as above"}, {"step": "IrCp(CO)2* → Ir(CO)2* + (Cp)*", "rev-vdW-DF2": [-0.21, 0.41, 9.0, 9.7, 10.2], "r²SCAN+rVV10": [-0.23, 0.41, 9.0, 9.7, 10.2], "optB88-vdW": [-0.23, 0.43, 8.7, 9.5, 10.0], "RPBE": [-0.46, 0.43, 8.7, 9.5, 10.0], "bonds_at_the_saddle": "Ir–C 2.40 Å", "log10_prefactor": 13.3}, {"step": "IrCp(CO)2* → Ir(cyclo[CCHCHCHCH])(CO)2* + H*", "rev-vdW-DF2": [-0.34, 0.69, 7.1, 8.2, 9.0], "r²SCAN+rVV10": [-0.44, 0.62, 7.9, 8.9, 9.5], "optB88-vdW": [-0.29, 0.8, 5.9, 7.3, 8.2], "RPBE": [-0.31, 0.69, 7.2, 8.3, 9.0], "bonds_at_the_saddle": "C–H 1.44 Å", "log10_prefactor": 14.3}, {"step": "IrCp(CO)2* → IrCp(CO)2(g)", "rev-vdW-DF2": [3.55, 3.55, -18.5, -11.9, -7.3], "r²SCAN+rVV10": [4.08, 4.08, -24.1, -16.6, -11.3], "optB88-vdW": [3.45, 3.45, -17.4, -11.0, -6.6], "RPBE": [1.36, 1.36, 4.8, 7.3, 9.1], "log10_prefactor": 19.3}], "O3*": [{"step": "O3* → O2* + O*", "note": "Its lowest proposed path had no saddle. Any further barrier is the height of a pose on that path over the lowest one.", "rev-vdW-DF2": [-2.21, 0.0, 12.6, 12.5, 12.5], "r²SCAN+rVV10": [-2.34, 0.0, 12.9, 12.9, 12.8], "optB88-vdW": [-2.23, 0.0, 12.8, 12.8, 12.7], "RPBE": [-2.12, 0.04, 12.0, 12.1, 12.1], "log10_prefactor": 12.5}, {"step": "O3* → O3(g)", "rev-vdW-DF2": [2.67, 2.67, -11.4, -6.6, -3.2], "r²SCAN+rVV10": [3.07, 3.07, -15.6, -10.0, -6.2], "optB88-vdW": [2.73, 2.73, -12.0, -7.1, -3.6], "RPBE": [1.75, 1.75, -1.5, 1.6, 3.7], "log10_prefactor": 16.9}], "(Cp)*": [{"step": "(Cp)* → cyclo[CCHCHCHCH]* + H*", "values": "as above"}, {"step": "(Cp)* → CHCHCHCHCH*", "rev-vdW-DF2": [0.11, 1.13, 1.6, 3.7, 5.1], "r²SCAN+rVV10": [0.09, 1.17, 1.3, 3.4, 4.8], "optB88-vdW": [0.15, 1.19, 1.0, 3.2, 4.7], "RPBE": [0.19, 1.21, 0.9, 3.0, 4.5], "bonds_at_the_saddle": "C–C 2.02 Å", "log10_prefactor": 13.6}, {"step": "(Cp)* + O* → cyclo[CCHCHCHCH]* + OH*", "rev-vdW-DF2": [0.86, 1.69, -3.2, -0.3, 1.7], "r²SCAN+rVV10": [0.85, 1.81, -4.5, -1.3, 0.9], "optB88-vdW": [0.92, 1.71, -3.4, -0.5, 1.6], "RPBE": [0.88, 1.71, -3.5, -0.5, 1.5], "bonds_at_the_saddle": "C–H 1.52 Å, H–O 1.18 Å", "log10_prefactor": 14.5}], "CO*": [{"step": "CO* → CO(g)", "values": "as above"}, {"step": "CO* → C* + O*", "rev-vdW-DF2": [1.25, 3.12, -20.5, -14.8, -10.8], "r²SCAN+rVV10": [1.18, 3.24, -21.8, -15.9, -11.8], "optB88-vdW": [1.36, 3.23, -21.7, -15.8, -11.7], "RPBE": [1.66, 3.49, -24.5, -18.1, -13.6], "bonds_at_the_saddle": "C–O 1.82 Å", "log10_prefactor": 12.6}]}, "the_precursor_alone": {"about": "One dose and purge of the precursor on the clean face at 400 °C, in rev-vdW-DF2's simulation.", "gases_given_off_less_taken_up_per_nm2": {"CO(g)": 8.4, "IrCp(CO)2(g)": -4.2, "H2(g)": 3.7, "CpH(g)": 0.31}, "left_on_each_nm2": {"CCHCHCHC*": 3.9}, "one_of_its_routes": "IrCp(CO)2(g) → Ir(s) + CCHCHCHC* + 2 CO(g) + H2(g)", "steps": [{"step": "IrCp(CO)2(g) → IrCp(CO)2*", "values": "as above"}, {"step": "IrCp(CO)2* → IrCp(CO)* + CO*", "values": "as above"}, {"step": "IrCp(CO)* → Ir(Cp)* + CO*", "values": "as above"}, {"step": "Ir(Cp)* → Ir* + (Cp)*", "values": "as above"}, {"step": "(Cp)* → cyclo[CCHCHCHCH]* + H*", "values": "as above"}, {"step": "cyclo[CCHCHCHCH]* → CHCHCHCHC*", "values": "as above"}, {"step": "CHCHCHCHC* → CCHCHCHC* + H*", "values": "as above"}, {"step": "CO* → CO(g)", "times": "2", "values": "as above"}, {"step": "2 H* → H2*", "values": "as above"}, {"step": "H2* → H2(g)", "values": "as above"}, {"step": "Ir* → Ir(s)", "values": "as above"}]}, "by_thermodynamics": {"about": "Each reactant's most favourable overall reaction by itself or with the film, whatever its rate, among the calculated solids and this network's gases, by rev-vdW-DF2's free energy at 300 °C.", "IrCp(CO)2": {"reaction": "IrCp(CO)2(g) → Ir(s) + 19/4 C(s) + CO2(g) + 5/4 CH4(g)", "electronic energy, and free energy at 200, 300 and 400 °C with each gas at 1 bar, in eV": {"rev-vdW-DF2": [-3.67, -4.13, -4.22, -4.3], "r²SCAN+rVV10": [-3.79, -4.25, -4.34, -4.42], "optB88-vdW": [-3.68, -4.13, -4.22, -4.31], "RPBE": [-2.6, -3.05, -3.14, -3.23]}, "agreement": "The functionals agree on the sign at 300 °C, where they differ by up to 1.20 eV, or 30% of its mean size."}, "O3": {"reaction": "3/2 Ir(s) + O3(g) → 3/2 IrO2(s)", "electronic energy, and free energy at 200, 300 and 400 °C with each gas at 1 bar, in eV": {"rev-vdW-DF2": [-5.52, -4.38, -4.16, -3.93], "r²SCAN+rVV10": [-6.27, -5.12, -4.9, -4.68], "optB88-vdW": [-5.96, -4.81, -4.59, -4.37], "RPBE": [-4.19, -3.04, -2.82, -2.6]}, "agreement": "The functionals agree on the sign at 300 °C, where they differ by up to 2.08 eV, or 51% of its mean size."}}, "decomposition_in_the_gas": {"method": "Single points in Gaussian bases in our DFT code, on PBE0-D3(BJ) structures, for the single steps that a search with the learned potential OrbMol-v2 found likeliest. Saddles have transition-state theory's rates, and bonds that break without one a ceiling, from rejoining at every collision. The rates are for 10 Pa of the vapour in 100 Pa of N2, and are forward ones alone, so less is lost where the products rejoin. Surfaces, chains and routes of several steps aren't counted, and can be far faster. Against 5 measured rates of silanes' and aluminium alkyls' eliminations at high pressure, the rates were off by a mean factor of 18.1 in ωB97M-V, 19.8 in PBE0-D3(BJ) and 86.0 in r²SCAN-D4. As free-energy barriers, in ωB97M-V, 8 differences between them of over 0.2 eV (0.68 on average) were 29% off, and 100% had the right sign. So ωB97M-V missed our pass mark (tenfold, with differences under 50% off and 85% right in sign). No transition metal's rate was checked, nor the slowing at low pressure. These rates aren't in the simulation.", "IrCp(CO)2": {"fastest_at_400_°C": "IrCp(CO)2 → IrCp(CO) + CO", "doubts": ["Some of these results are doubtful; see the notes after them."], "log10 of a ceiling on the calculated channels' forward rate per second at 200, 300 and 400 °C": {"ωB97M-V": [-11.3, -6.1, -2.4], "PBE0-D3(BJ)": [-14.3, -8.5, -4.5], "r²SCAN-D4": [-14.4, -8.6, -4.6], "ωB97M(2)": [-14.0, -8.3, -4.4], "CCSD(T)": [-12.7, -7.2, -3.4]}, "notes_on_the_results": {"doubts": ["The fastest channel, IrCp(CO)2 → IrCp(CO) + CO, needs a change of spin, so its real rate may be lower by many powers of ten."]}}, "O3": {"fastest_at_400_°C": "O3 → O2 + O", "log10 of a ceiling on the calculated channels' forward rate per second at 200, 300 and 400 °C": {"ωB97M-V": [0.5, 1.8, 2.7], "PBE0-D3(BJ)": [0.5, 1.8, 2.7], "r²SCAN-D4": [-1.4, 0.2, 1.4], "ωB97M(2)": [0.3, 1.6, 2.5], "CCSD(T)": [-1.6, 0.1, 1.3]}}}}, "simulated_growth": {"about": "Simulated every 25 °C. Growth is the metal's atoms a nm² in the last cycle, and counts from 0.15. It's unlimited, as in chemical vapour deposition, if it's over 30 or if a dose of the precursor by itself still deposits over a quarter as much after 200 to 1,900 s of it, on the shared steps, which lack any traps or routes that this cycle's add. That deposit may then still be changing, by tenfold or more. What one reactant deposits otherwise is named at about that share, and etching is a net loss of the metal. Such rates assume an endless supply of gas. Self-limited growth needn't be saturated, since the cycle may clear the residues that stop a reactant by itself. A window is where growth is self-limited, the metal's share of the deposit is within 9 at.% of the film's, the precursor doesn't go on depositing with its residues, and no foreign solid is named. One is named only if it's favoured at the end of every dose (in unlimited growth, of the precursor's), among the elements and the incomplete set of compounds, nearly all binary, that were calculated. The face also has to hold over one atom a nm² of each of its foreign elements, even if only in whole ligands, so a solid may be favoured within a window too. Of several, the one that gains most for each of its atoms is named, though another may be more stable. Where the cycles swing, and no solid passes that test in all of them, one that passes it in over half of them is named. All four functionals put every checked deposition from a halide, a carbonyl or RuO4 too far uphill, by about half of its enthalpy's mean size, so a lack of growth, or etching, may be false even where they agree.", "doubt": "As the precursor lands, a ligand already lets go of much of its hold on the metal, so its binding includes that, and its first barriers aren't those of the whole molecule. Whether a search finds such a form is partly chance, and can make similar precursors' binding differ by over 2 eV. The precursor's carbon has no sink in the model's main runs, so any that stays shuts the face, and limits the growth by assumption. A lack of deposition by the precursor alone, or a window's upper end, is therefore no sign that it's stable. In the other limit, if its carbon can also become graphite with no barrier, which may be too easy, the precursor alone first goes on depositing at 450 °C in rev-vdW-DF2. Only bare C atoms and chains become graphite, so any other fragments can jam the face, and delay that by over 100 K. IrO2 or IrO3 leaves as fast as its vapour pressure in the model allows at 325 to 350 and 425 to 650 °C in rev-vdW-DF2; 500 to 650 °C in r²SCAN+rVV10; 325 to 650 °C in optB88-vdW. That rate is an upper bound, and the pressure can be several powers of ten off, so any etching, onset or end of growth there is unsure. Up to 400 °C the film is etched as IrO3 in only some functionals (50 to 400 °C in RPBE), so that may be their error. At 50 °C that gas's vapour pressure is about 1e-21 Pa in rev-vdW-DF2, 1e-30 Pa in r²SCAN+rVV10, 1e-22 Pa in optB88-vdW and 1e2 Pa in RPBE. Near or below the simulated amounts of O*, DFT's layers rebuild the face or react, so their saturation is unsure, and a real face may go on reacting.", "rev-vdW-DF2": {"outcomes": {"50 to 250 °C": "no growth of Ir, with solid IrO2 favoured", "275 to 400 °C": "self-limited growth", "425 to 650 °C": "etching"}, "°C": [100, 150, 200, 250, 300, 350, 400], "Ir in a cycle": [0, 0, 0, 0, 5.1, 4.2, 2.3], "Ir from the precursor alone, with no sink for its carbon": [0, 0.024, 0, 0, 0, 0, 0], "Ir from the precursor alone, if its residues can form solids, and its carbon graphite, with no barrier": [0, 0.024, 0, 0, 0, 0, 0], "earlier_cycles_that_did_grow_where_the_last_doesn't,_if_ten_or_more": {"225 °C": 13, "250 °C": 15}, "C left in broken ligands by its first dose": [8.5, 6.3, 13, 19, 19, 19, 19], "at_250_°C_where_the_cycles_give_no_growth": {"left_on_each_nm2": {"O*": 11, "CCHCHC*": 4.4, "IrO3*": 0.054}}}, "r²SCAN+rVV10": {"outcomes": {"50 to 275 °C": "no growth of Ir, with solid IrO2 favoured", "300 to 575 °C": "self-limited growth", "600 to 650 °C": "etching"}, "°C": [100, 150, 200, 250, 300, 350, 400], "Ir in a cycle": [0, 0, 0, 0, 6.2, 5.1, 4.3], "Ir from the precursor alone, with no sink for its carbon": [0, 0.024, 0, 0, 0, 0, 0], "Ir from the precursor alone, if its residues can form solids, and its carbon graphite, with no barrier": [0, 0.024, 0, 0, 0, 0, 0], "earlier_cycles_that_did_grow_where_the_last_doesn't,_if_ten_or_more": {"275 °C": 10}, "C left in broken ligands by its first dose": [5.2, 5.3, 6.8, 19, 19, 19, 19], "at_275_°C_where_the_cycles_give_no_growth": {"left_on_each_nm2": {"O*": 13, "CCHCHC*": 4.4}, "most_limiting_step": "The face is still slowly filling with C, of which the doses remove less than they bring."}}, "optB88-vdW": {"outcomes": {"50 to 275 °C": "no growth of Ir, with solid IrO2 favoured", "300 to 400 °C": "self-limited growth", "425 to 650 °C": "etching"}, "°C": [100, 150, 200, 250, 300, 350, 400], "Ir in a cycle": [0, 0, 0, 0, 4.8, 4.4, 2.4], "Ir from the precursor alone, with no sink for its carbon": [0, 0.019, 0, 0, 0, 0, 0], "Ir from the precursor alone, if its residues can form solids, and its carbon graphite, with no barrier": [0, 0.019, 0, 0, 0, 0, 0], "earlier_cycles_that_did_grow_where_the_last_doesn't,_if_ten_or_more": {"275 °C": 41}, "C left in broken ligands by its first dose": [2.9, 2.2, 2.5, 17, 19, 19, 19], "at_275_°C_where_the_cycles_give_no_growth": {"left_on_each_nm2": {"O*": 9.3, "CCHCHC*": 4.4, "IrO3*": 0.32}}}, "RPBE": {"outcomes": {"50 °C": "etching, with solid IrO2 favoured", "75 to 325 °C": "etching, with solid C favoured", "350 to 650 °C": "etching"}, "°C": [100, 150, 200, 250, 300, 350, 400], "Ir in a cycle": [-1.6, -6200000, -5800000, -5500000, -5300000, -5100000, -4900000], "Ir from the precursor alone, with no sink for its carbon": [0, 0, 0, 0, 0.0099, 0.014, 0], "Ir from the precursor alone, if its residues can form solids, and its carbon graphite, with no barrier": [0, 0, 0, 0, 0.01, 0.017, 2.1], "C left in broken ligands by its first dose": [0, 0, 0, 0.023, 0.49, 5.5, 13]}, "rev-vdW-DF2, if every adsorbate crowds every other": {"50 to 300 °C": "no growth of Ir, with solid IrO2 favoured", "325 °C": "no growth of Ir", "350 °C": "no growth of Ir, with solid C favoured", "375 °C": "self-limited growth, with solid C favoured", "400 °C": "self-limited growth", "425 to 475 °C": "etching, with solid C favoured", "500 to 550 °C": "no growth of Ir, with solid C favoured", "575 to 650 °C": "etching, with solid C favoured"}}, "one_simulated_cycle": {"about": "Cycle 3 of rev-vdW-DF2's simulation at 350 °C, on each nm². Only the largest amounts are given.", "doses": [{"dose": "IrCp(CO)2", "gases_given_off_less_taken_up": {"CO2(g)": 5.3, "CO(g)": 5.2, "IrCp(CO)2(g)": -4.4, "H2(g)": 3.7, "H2O(g)": 0.81, "CpH(g)": 0.45, "C2H2(g)": 0.094}, "left_after_its_purge": {"CCHCHCHC*": 2.4, "CCHCHC*": 1.4}}, {"dose": "O3", "gases_given_off_less_taken_up": {"O2(g)": 5600000, "O3(g)": -3700000, "CO2(g)": 17, "H2O(g)": 4.7, "CO(g)": 0.45, "C2H2(g)": 0.27, "IrO3(g)": 0.24}, "left_after_its_purge": {"O*": 7.9}}]}, "simulated_window_up_to_400_°C": {"rev-vdW-DF2": "275 to 400 °C", "r²SCAN+rVV10": "300 to 400 °C", "optB88-vdW": "300 to 400 °C", "RPBE": "none", "agreement": "The functionals disagree on whether there is one.", "rev-vdW-DF2, if every adsorbate crowds every other": "400 °C", "rev-vdW-DF2, if the steps whose tops weren't found have no barrier": "275 to 400 °C", "what the precursor's own deposition leaves of each window if its carbon can also become graphite with no barrier": {"rev-vdW-DF2": "275 to 400 °C", "r²SCAN+rVV10": "300 to 400 °C", "optB88-vdW": "300 to 400 °C"}, "caveat": "Within rev-vdW-DF2's window, a long dose of the precursor by itself favours solid C. It might go on decomposing on that solid, which the model can't show, so a real window may end far lower.", "solids_within_a_cycle": "At 350 °C rev-vdW-DF2 favours solid C after IrCp(CO)2, by 1.12 eV an atom; and IrO2 after O3, by 0.95 eV an atom. The model keeps such atoms on top, for another dose to remove, so a real film may be less pure, or that solid."}}